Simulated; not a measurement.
{"formula": "MgZrTi2N", "space_group": "P4/mmm", "property": "Bader charges", "method": {"name": "r²SCAN, with Bader's analysis of the density", "program": "our DFT code", "known_error": "In our tests on over 100 crystals, our DFT code's and VASP's mean charges of an element differed by 0.01 e in the median, and by about 0.3 e at most, in perchlorates, where our DFT code's match a calculation with all the electrons."}, "notes": ["A Bader charge is not an oxidation state: in a salt it's usually smaller, and in an alloy it also counts how the atoms share the space.", "Our own script averages the atoms' charges, and gives any maximum of the density on a bond between two like atoms of a non-metal or metalloid to those atoms.", "Electrons between the atoms, as in an electride, count as an atom's unless the density has a maximum there."], "caution": "The crystal's structure or ground state is in some doubt; see the notes after the results.", "values": {"mean_charges_e": {"Mg": 1.43, "Zr": 0.18, "Ti": 0.34, "N": -2.29}, "mean_basin_volumes_Å3": {"Mg": 6.3, "Zr": 23.1, "Ti": 18.1, "N": 13.9}}, "structure": {"cell": {"a": 4.184, "c": 4.54}, "sites": [["Mg", "1a", 0, 0, 0], ["Zr", "1c", 0.5, 0.5, 0], ["Ti", "2e", 0, 0.5, 0.5], ["N", "1d", 0.5, 0.5, 0.5]], "relaxed_in": "r²SCAN", "starting_structure": "a calculated one from the Alexandria database"}, "ground_state": {"method": "r²SCAN", "program": "our DFT code", "energy_above_hull_meV_per_atom": 113, "magnetic_order": "antiferromagnetic", "kind_of_order_is_decided_in_this_method": false}, "notes_on_the_results": {"notes": ["The remaining notes are on the crystal's structure and ground state.", "The magnetic order is undecided, since the lowest states are too close to rank with confidence. DFT often gives a metal weak moments that the real one lacks, so this one's may not be real."]}, "run_times": {"this_property": ["Our DFT code, r²SCAN single point with Bader charges (10 atoms, 576 k-points, spin-polarised): 14 s on 16 vCPUs (AMD EPYC)."]}}